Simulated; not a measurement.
{"formula": "Mg8Ga3Sn3", "space_group": "P-1", "property": "orbital make-up of the electronic states", "method": {"name": "r²SCAN, with Löwdin's projections of the states", "program": "our DFT code", "known_error": "In our tests on 61 crystals, our DFT code and VASP agreed within 0.05 eV on a centre and 1 point on a share nine times in ten, but another choice of orbitals often changes a share by 10 to 60% of itself, and typically moves a centre by 0.1 eV, or by 0.3 for an early metal's d and 0.7 for a metal's p."}, "notes": ["Our DFT code projects the states on free atoms' orbitals, made orthogonal by Löwdin's method, and our own script averages over energy, so counts and shares are approximate.", "A shell's centre is the mean energy of the middle 80% of its filled states, over all its element's atoms, and its marks are the means around their 10% and 90% points. Its count includes its share of the bonds, so a formally empty shell has one too.", "Energies are from the Fermi level, and states are counted down to −17 eV. A shell may have gaps between its marks, so its centre is a mean and needn't be a level. Weight in a distant band can pull a mark far out, and the centre too.", "Densities of states are of both spins, and are converged to about 5%, except beside narrow peaks and in dips. Those at the Fermi level are averaged over about 0.1 eV, so beside a steep edge they take in its tail.", "These states are calculated without spin–orbit coupling, which would split Sn 5p."], "caution": "Some of these results are doubtful; see the notes after them.", "values": {"filled_shells": {"Ga 4s": {"electrons_per_atom": 1.6, "centre_eV": -5.67, "lower_mark_eV": -9.2, "upper_mark_eV": -1.4}, "Ga 4p": {"electrons_per_atom": 2.6, "centre_eV": -3.23, "lower_mark_eV": -7.8, "upper_mark_eV": -0.6}, "Sn 5s": {"electrons_per_atom": 1.7, "centre_eV": -7.35, "lower_mark_eV": -9.5, "upper_mark_eV": -2.4}, "Sn 5p": {"electrons_per_atom": 3.6, "centre_eV": -3.05, "lower_mark_eV": -6.0, "upper_mark_eV": -0.8}}, "states_at_the_fermi_level_per_eV_per_atom": 0.37, "mean_states_per_eV_per_atom_in_ranges_from_the_fermi_level": {"−1.5 to 0 eV": 0.36, "−0.3 to 0 eV": 0.33, "0 to 0.3 eV": 0.41, "0 to 1.5 eV": 0.4}, "shares_at_the_fermi_level_percent": {"Sn 5p": 24, "Ga 4p": 24, "Ga 4s": 6, "Sn 5s": 4, "the rest": 41}, "states_at_the_fermi_level_per_eV_per_atom_of_its_element": {"Ga 4s": 0.11, "Ga 4p": 0.42, "Sn 5s": 0.062, "Sn 5p": 0.42}}, "structure": {"cell": {"a": 5.368, "b": 8.242, "c": 8.081, "alpha": 113.22, "beta": 97.69, "gamma": 107.68}, "sites": [["Mg", "2i", 0.1173, 0.1353, 0.405], ["Mg", "2i", 0.1595, 0.6729, 0.9382], ["Mg", "2i", 0.299, 0.7893, 0.3681], ["Mg", "2i", 0.4308, 0.4192, 0.2754], ["Ga", "1a", 0, 0, 0], ["Ga", "2i", 0.4516, 0.9271, 0.7808], ["Sn", "1g", 0, 0.5, 0.5], ["Sn", "2i", 0.2775, 0.2745, 0.843]], "relaxed_in": "r²SCAN", "starting_structure": "a calculated one from the Alexandria database"}, "ground_state": {"method": "r²SCAN", "program": "our DFT code", "energy_above_hull_meV_per_atom": 161, "magnetic_order": "none"}, "notes_on_the_results": {"notes": ["Within 1.5 eV of the Fermi level the density of states, per eV and atom and averaged over about 0.1 eV, is highest (0.43) at the upper end of that range. Within 1.5 eV of the Fermi level it is lowest (0.32) at −0.15 eV.", "The rest of the states lies in shells that aren't named, such as most elements' outer s, or in no orbital, as between the atoms. At the Fermi level it is so large that the named shells are a poor description. Most metals' empty p shells aren't projected on, so their neighbours' counts and shares take in part of that weight."]}, "run_times": {"this_property": ["Our DFT code, r²SCAN single point with density of states (14 atoms, 175 k-points, 1,400-point k-mesh for the density of states): 2.3 min on 16 vCPUs (Intel Xeon)."]}}